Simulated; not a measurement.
{"formula": "Li6UO6", "space_group": "R-3m", "property": "Seebeck coefficient against doping and temperature", "of": {"carriers": "holes"}, "method": {"name": "Boltzmann equation at a constant relaxation time, on r²SCAN's bands with spin–orbit coupling", "program": "The DFT code and BoltzTraP2 26.3.1", "known_error": "In our only tests with gaps over 1 eV in r²SCAN, on three oxides and TiCoSb, whose gaps reach 2.2 eV, it fell short of all 14 measured coefficients, typically by a third."}, "notes": ["BoltzTraP2 interpolated the bands from 55 k-points that symmetry leaves distinct, and misses further points near the edges by about 1 meV.", "Each mass is that of one parabolic band with as many holes and the same conductivity or Seebeck coefficient.", "The values without an axis are for grains of all orientations side by side.", "While one sign of carrier conducts, the coefficient depends on how the relaxation time changes with energy, and not on its length. The second set of values has scattering in proportion to the density of states, which in doped crystals missed measurements by more, nearly always falling short, and sometimes had the wrong sign.", "Doping only moves the Fermi level in the static crystal's bands, which is crude at 10²¹ per cm³. Phonon drag and polarons are left out, and whether the crystal can be so doped or so heated isn't calculated.", "The remaining notes are on the crystal's structure and ground state.", "Where empty 5f levels set the gap, that in r²SCAN can be far narrower than a hybrid functional's, and we haven't tested it against measurement.", "With spin–orbit coupling a gap in r²SCAN is usually too narrow, so it needn't be nearer the real one than the gap without."], "values": {"net_doping_per_cm3": [1e+18, 1e+19, 1e+20, 1e+21], "seebeck_coefficient_microvolt_per_K": {"300 K": [613, 415, 226, 94], "600 K": [728, 530, 335, 162], "900 K": [782, 584, 387, 197]}, "seebeck_coefficient_with_scattering_by_density_of_states_microvolt_per_K": {"300 K": [546, 349, 162, 21], "600 K": [645, 447, 252, 85], "900 K": [710, 511, 315, 135]}, "seebeck_coefficient_by_axis_microvolt_per_K": {"a": {"300 K": [615, 418, 228, 95], "600 K": [728, 530, 334, 160], "900 K": [779, 581, 384, 193]}, "c": {"300 K": [609, 411, 222, 94], "600 K": [729, 531, 336, 167], "900 K": [787, 589, 392, 204]}}, "conductivity_over_relaxation_time_1e18_per_ohm_m_s": {"300 K": [0.01, 0.1, 0.99, 7.9], "600 K": [0.008, 0.079, 0.78, 6.7], "900 K": [0.0063, 0.063, 0.63, 5.7]}, "conductivity_over_relaxation_time_by_axis_1e18_per_ohm_m_s": {"a": {"300 K": [0.0097, 0.097, 0.95, 7.7], "600 K": [0.0076, 0.076, 0.75, 6.5], "900 K": [0.006, 0.06, 0.6, 5.4]}, "c": {"300 K": [0.011, 0.11, 1.1, 8.2], "600 K": [0.0086, 0.086, 0.84, 7.3], "900 K": [0.0069, 0.069, 0.69, 6.3]}}, "fermi_level_below_the_valence_band_top_eV": {"300 K": [-0.12, -0.06, 0.01, 0.11], "600 K": [-0.31, -0.19, -0.07, 0.08], "900 K": [-0.52, -0.34, -0.16, 0.03]}, "conductivity_mass_in_electron_masses": {"300 K": [2.7, 2.8, 2.8, 3.6], "600 K": [3.5, 3.5, 3.6, 4.2], "900 K": [4.5, 4.5, 4.5, 5.0]}, "seebeck_mass_in_electron_masses": {"300 K": [2.5, 2.5, 2.6, 3.4], "600 K": [3.1, 3.1, 3.1, 3.4], "900 K": [3.1, 3.1, 3.1, 3.1]}, "highest_power_factor_over_relaxation_time_1e10_W_per_m_K2_s": {"300 K": 7.0, "600 K": 18, "900 K": 22}, "doping_at_that_power_factor_per_cm3": {"300 K": 1e+21, "600 K": 1e+21, "900 K": 1e+21}, "seebeck_coefficient_at_that_power_factor_microvolt_per_K": {"300 K": 94, "600 K": 162, "900 K": 197}, "with_a_coefficient_of_at_least_100_microvolt_per_K": {"highest_power_factor_over_relaxation_time_1e10_W_per_m_K2_s": {"300 K": 6.8}, "doping_at_that_power_factor_per_cm3": {"300 K": 8e+20}, "seebeck_coefficient_at_that_power_factor_microvolt_per_K": {"300 K": 100}}, "gap_of_these_bands_eV": 2.03}, "structure": {"cell": {"a": 8.368, "c": 7.353}, "sites": [["Li", "18f", 0.3551, 0, 0], ["U", "3a", 0, 0, 0], ["O", "18h", 0.1241, 0.8759, 0.1456]], "relaxed_in": "r²SCAN", "starting_structure": "a calculated one from the Materials Project"}, "ground_state": {"method": "r²SCAN", "program": "dft", "energy_above_hull_meV_per_atom": 0, "magnetic_order": "none"}, "notes_on_the_results": {"notes": ["The bands have a gap of 2.03 eV, against a gap of 2.39 eV without spin–orbit coupling. r²SCAN puts empty f bands too low and filled ones too high, so these results would be unreliable if the narrow f bands of U lay near a band edge, which this calculation doesn't tell.", "Within 0.3 eV of their top, the valence bands have maxima at the zone-boundary point k = (0, 1, 0.5) (one valley). Here k is in the reciprocal axes of the conventional cell. Valleys with a barrier of under 15 meV between them count as one.", "The highest power factor is sought among the dopings of 10¹⁷ to 10²¹ per cm³ that give the coefficient the carriers' own sign, and leave the Fermi level within 0.5 eV of the gap. At 300, 600 and 900 K it is still rising at one of those limits. At 300 K its coefficient is under 100 μV/K in size, so the carriers' own conduction of heat would leave a poor thermoelectric."]}, "run_times": {"this_property": ["r²SCAN+SOC single point with band energies, 2 runs (13 atoms, 80 k-points): 8 s (bands at 35 k-points) and 9 s (bands at 44 k-points) on 16 vCPUs (Intel Xeon).", "BoltzTraP2, band interpolation and Boltzmann transport (13 atoms, 9 bands, 55 irreducible k-points): 6 s on 4 vCPUs (AMD EPYC).", "BoltzTraP2, band interpolation and search for valleys (13 atoms, 9 bands, 55 irreducible k-points): 2 s on 4 vCPUs (AMD EPYC).", "Together these used 5.1 vCPU-minutes."]}}